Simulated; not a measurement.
{"formula": "TlMnSnBr5", "space_group": "C2/c", "property": "electric field gradients and quadrupole couplings", "method": {"name": "r²SCAN+U+rVV10 (U = 1.7 eV on Mn)", "program": "dft", "known_error": "In our tests on 74 crystals, none a known magnet or with a U, 83 quadrupole couplings lay typically 10% from the measured ones, but small ones can be far off, and in four salts with nearly degenerate d orbitals Fe's Mössbauer splittings were mostly 1.6 to 3 times too large."}, "notes": ["The gradients are for atoms at rest. Vzz is the tensor's principal value of largest size. A coupling is the size of eQVzz/h, for the isotope's tabulated quadrupole moment Q (Stone, IAEA, INDC(NDS)-0833, 2021). A site's number counts its element's sites in the structure's order.", "Spin–orbit coupling is left out, which can move the gradients at and beside Tl and Sn. In our tests it moved some heavy elements' by next to nothing, and Bi's in Bi₂Se₃ by over half.", "We haven't compared a gradient at Tl with measurement, so the known error doesn't cover it.", "The gradients are those of the magnetic state, whose order, uneven filling of the orbitals or slight distortion can give a site a gradient or an asymmetry that the structure's symmetry forbids. Where it makes a site's atoms differ, the largest is given. An NQR line leaves out the hyperfine field of that order, which would split it.", "The remaining notes are on the crystal's structure and ground state.", "In our tests on five chlorides and bromides, the gap in r²SCAN with a U was up to 1.5 eV too narrow.", "With spin–orbit coupling a gap in r²SCAN+U+rVV10 is usually too narrow, so it needn't be nearer the real one than the gap without.", "r²SCAN+U+rVV10 can choose the wrong magnetic order, or give one to a crystal that really has none."], "values": {"sites": {"Tl": {"Vzz_1e21_V_per_m2": 13.6, "asymmetry": 0.18}, "Mn": {"Vzz_1e21_V_per_m2": -1.78, "asymmetry": 0.53, "isotope": "55Mn", "quadrupole_coupling_size_MHz": 14.2, "highest_NQR_line_MHz": 4.06}, "Sn": {"Vzz_1e21_V_per_m2": -8.19, "asymmetry": 0.08}, "Br1": {"Vzz_1e21_V_per_m2": -16.4, "asymmetry": 0.72, "Vzz_axis": "at 86° to its shortest bond (to Sn)", "isotope": "79Br", "quadrupole_coupling_size_MHz": 122, "highest_NQR_line_MHz": 66.1}, "Br2": {"Vzz_1e21_V_per_m2": 14.5, "asymmetry": 0.71, "Vzz_axis": "at 21° to its shortest bond (to Mn)", "isotope": "79Br", "quadrupole_coupling_size_MHz": 109, "highest_NQR_line_MHz": 58.7}, "Br3": {"Vzz_1e21_V_per_m2": 14.6, "asymmetry": 0.47, "Vzz_axis": "at 22° to its shortest bond (to Mn)", "isotope": "79Br", "quadrupole_coupling_size_MHz": 109, "highest_NQR_line_MHz": 56.6}}}, "structure": {"cell": {"a": 9.339, "b": 12.698, "c": 10.143, "beta": 112.72}, "sites": [["Tl", "4e", 0, 0.3565, 0.25], ["Mn", "4e", 0, 0.6808, 0.25], ["Sn", "4a", 0, 0, 0], ["Br", "4e", 0, 0.1045, 0.25], ["Br", "8f", 0.133, 0.2099, 0.6253], ["Br", "8f", 0.1751, 0.4304, 0.9567]], "relaxed_in": "r²SCAN+U+rVV10 (U = 1.7 eV on Mn)", "starting_structure": "a calculated one from the Alexandria database"}, "ground_state": {"method": "r²SCAN+U+rVV10", "program": "dft", "energy_above_hull_meV_per_atom": 88, "magnetic_order": "antiferromagnetic"}, "notes_on_the_results": {"notes": ["By Löwdin's projections, Br1's p orbital along the axis of Vzz holds 1.93 electrons, and the two across it 1.72 each on average; Br2's p orbital along the axis of Vzz holds 1.75 electrons, and the two across it 1.86 each on average; Br3's p orbital along the axis of Vzz holds 1.75 electrons, and the two across it 1.87 each on average. These counts move charge from anions to cations, so they compare only between sites with like neighbours, and to about 0.03 electron. In our tests such counts followed large changes of a gradient, but not always those of about 10%."]}, "run_times": {"this_property": ["r²SCAN+U+rVV10 single point with electric field gradients (16 atoms, 84 k-points, spin-polarised): 2.1 min on 16 vCPUs (Intel Xeon).", "r²SCAN+U+rVV10 single point (16 atoms, 84 k-points, spin-polarised): 1.9 min on 16 vCPUs (Intel Xeon).", "Together these used 64 vCPU-minutes."]}}